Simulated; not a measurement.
{"formula": "YF3", "space_group": "Pnma", "property": "a dopant's or impurity's charge states, levels and formation energy", "of": {"defect": "Re on Y's site"}, "series": ["Guests on Y's site in YF3 (Pnma)", "Re on Y's site in different crystals"], "results": {"r²SCAN": {"method": {"name": "r²SCAN supercell at one k-point, searched from several starting structures in PBEsol, corrected for its size, and set against HSE06's band edges", "program": "VASP 6.6.1 for the supercells and the alignment of the band edges, and our DFT code for the host's permittivities, gap in HSE06 and competing phases, with our own scripts for the search, the relaxations and the size correction", "known_error": "As it's run here, against 33 measured levels of 4d and 5d metals on a site (21 in Si or Ge), this method was 0.18 eV off on average, or 14% of the gap (35% at worst), and mostly too high, where guessing mid-gap is 26% off. Any that it didn't find in the gap (5) count as at its edge. That passed our mark. The tests of the method as it's run here weren't blind: the calculation, and our rules for which values count, were refined after results on those cases had been seen, though nothing was fitted to them. Formation energies were checked only for 8 interstitial 3d metals in Si, and were 0.43 eV (16%) from measured ones on average, and mostly too low.", "formation_energies": "They are VASP's, and aren't shifted to our DFT code's, since no repeat in that code gave one. Only one of the host's elements is set by our DFT code's formation energy of the host. VASP's PAW files here are lighter, and on 247 binary compounds such files' formation energies differed from our DFT code's by 2% on average, but by up to 0.6 eV an ion in oxides."}, "values": {"stable_charges": null, "transition_levels": null, "formation_energy_with_fermi_level_at_valence_band_top_eV": null, "formation_energy_with_fermi_level_in_mid_gap_eV": null}}, "HSE06": {"method": {"name": "HSE06 supercell at one k-point, with the atoms relaxed from where r²SCAN left them after a search in PBEsol, and also from where the other hybrid did, and corrected for its size", "program": "Our DFT code, after the semilocal runs in VASP 6.6.1, with our own scripts for the search, the relaxations and the size correction", "known_error": "As it's run here, against 33 measured levels of 4d and 5d metals on a site (21 in Si or Ge), this method was 0.12 eV off on average, or 10% of the gap (32% at worst), and mostly too high, where guessing mid-gap is 26% off. Any that it didn't find in the gap (6) count as at its edge. That passed our mark. The tests of the method as it's run here weren't blind: the calculation, and our rules for which values count, were refined after results on those cases had been seen, though nothing was fitted to them."}, "values": {"stable_charges": null, "transition_levels": null}}, "DD-RSH-CAM": {"method": {"name": "DD-RSH-CAM supercell at one k-point, with the atoms relaxed from where r²SCAN left them after a search in PBEsol, and corrected for its size", "program": "Our DFT code, after the semilocal runs in VASP 6.6.1, with our own scripts for the search, the relaxations and the size correction", "known_error": "As it's run here, against 31 measured levels of 4d and 5d metals on a site (21 in Si or Ge), this method was 0.17 eV off on average, or 13% of the gap (32% at worst), and mostly too high, where guessing mid-gap is 25% off. Any that it didn't find in the gap (6) count as at its edge. That passed our mark. It gave no value for 2 more. The tests of the method as it's run here weren't blind: the calculation, and our rules for which values count, were refined after results on those cases had been seen, though nothing was fitted to them."}, "values": {"stable_charges": null, "transition_levels": null}}}, "explaining_quantities": {"about": "These are for the first supercell, and the charges that came out stable, except those whose energy is only an estimate. Each functional relaxes from the last one's structure, and stops once it's predicted to gain under 8 meV more (16 in r²SCAN, after its first step), so distances may be a few hundredths of an Å off its own minimum, or still the last one's. One k-point can split bonds that should be equal, by as much as 6% for a soft centre in a narrow gap, and so a splitting of that size doesn't show a real distortion. A guest's move off its site may be false too. Orbitals are Kohn–Sham ones at the supercell's one k-point, which misses the band edges, and count from that functional's own valence-band top with no correction for the cell's charge, so they aren't transition levels. The nearest atoms needn't all be bonded.", "host_band_edges_on_r²SCAN's_structure_with_the_mean_potentials_aligned": {"r²SCAN": {"valence_band_top_eV": 0.0, "conduction_band_bottom_eV": 8.68}, "HSE06": {"valence_band_top_eV": -1.09, "conduction_band_bottom_eV": 9.17}}, "r²SCAN": {"moments_and_shares": "within VASP's atomic spheres", "nearest_atoms_of_the_replaced_atom_Å": {"F": [2.29, 2.29, 2.29, 2.3, 2.3, 2.3, 2.3, 2.3, 2.5]}, "by_charge": {"+4": {"is_settled": false, "nearest_atoms_Å": {"F": [1.88, 1.91, 1.95, 1.95, 1.98, 1.98, 2.0, 2.0, 2.01]}, "guest_off_its_site_Å": 0.13, "largest_move_of_a_host_atom_Å": 0.54, "the_cell's_moment_μB": 0, "highest_filled_orbital": {"eV": 0.08, "percent_on_the_guest": 0}, "lowest_empty_orbital": {"eV": 1.81, "percent_on_the_guest": 64}}, "+3": {"is_settled": false, "nearest_atoms_Å": {"F": [1.9, 1.91, 1.93, 1.95, 1.97, 1.97, 1.99, 1.99, 2.8]}, "guest_off_its_site_Å": 0.33, "largest_move_of_a_host_atom_Å": 0.62, "the_cell's_moment_μB": 1, "moment_on_the_guest_μB": 0.84, "highest_filled_orbital": {"eV": 0.48, "percent_on_the_guest": 62}, "lowest_empty_orbital": {"eV": 2.27, "percent_on_the_guest": 78}}, "+2": {"is_settled": false, "nearest_atoms_Å": {"F": [1.98, 1.98, 2.01, 2.01, 2.02, 2.02, 2.02, 2.02, 3.01]}, "guest_off_its_site_Å": 0.17, "largest_move_of_a_host_atom_Å": 0.43, "the_cell's_moment_μB": 0, "highest_filled_orbital": {"eV": 2.51, "percent_on_the_guest": 81}, "lowest_empty_orbital": {"eV": 4.02, "percent_on_the_guest": 71}}, "+1": {"is_settled": false, "nearest_atoms_Å": {"F": [1.97, 1.99, 2.0, 2.02, 2.02, 2.03, 2.71, 3.05]}, "guest_off_its_site_Å": 0.45, "largest_move_of_a_host_atom_Å": 0.4, "the_cell's_moment_μB": 3, "moment_on_the_guest_μB": 2.62, "highest_filled_orbital": {"eV": 1.9, "percent_on_the_guest": 73}, "lowest_empty_orbital": {"eV": 4.29, "percent_on_the_guest": 87}}, "0": {"is_settled": false, "nearest_atoms_Å": {"F": [2.01, 2.03, 2.03, 2.11, 2.54, 2.55, 2.68, 2.7, 2.9]}, "guest_off_its_site_Å": 0.59, "largest_move_of_a_host_atom_Å": 0.22, "the_cell's_moment_μB": 4, "moment_on_the_guest_μB": 3.54, "highest_filled_orbital": {"eV": 3.33}, "lowest_empty_orbital": {"eV": 5.67}}, "-1": {"is_settled": false, "no_atom_moved_in_this_functional": true, "nearest_atoms_Å": {"F": [2.34, 2.34, 2.37, 2.38, 2.39, 2.48, 2.79]}, "guest_off_its_site_Å": 0.08, "largest_move_of_a_host_atom_Å": 0.25, "the_cell's_moment_μB": 5, "moment_on_the_guest_μB": 4.5, "highest_filled_orbital": {"eV": 4.62, "percent_on_the_guest": 84}, "lowest_empty_orbital": {"eV": 7.57}}, "-3": {"is_settled": false, "nearest_atoms_Å": {"F": [2.07, 2.09, 2.16, 2.19, 3.06, 3.11], "Y": [2.85, 2.92, 3.12]}, "guest_off_its_site_Å": 1.18, "the_cell's_moment_μB": 1, "highest_filled_orbital": {"eV": 6.09, "percent_on_the_guest": 79}, "lowest_empty_orbital": {"eV": 7.5}}, "-4": {"is_settled": false, "nearest_atoms_Å": {"F": [2.1, 2.14, 2.14, 2.18, 3.2, 3.21], "Y": [2.72, 2.75, 2.87]}, "guest_off_its_site_Å": 1.26, "largest_move_of_a_host_atom_Å": 1.1, "the_cell's_moment_μB": 0, "highest_filled_orbital": {"eV": 6.32}, "lowest_empty_orbital": {"eV": 8.52, "percent_on_the_guest": 46}}}}, "HSE06": {"moments_and_shares": "Hirshfeld's and Voronoi's, in our DFT code", "nearest_atoms_of_the_replaced_atom_Å": {"F": [2.29, 2.29, 2.29, 2.3, 2.3, 2.3, 2.3, 2.3, 2.51]}, "by_charge": {"+4": {"is_settled": false, "nearest_atoms_Å": {"F": [1.87, 1.89, 1.94, 1.94, 1.96, 1.96, 1.98, 1.98, 1.99]}, "guest_off_its_site_Å": 0.14, "largest_move_of_a_host_atom_Å": 0.55, "the_cell's_moment_μB": 0, "highest_filled_orbital": {"eV": 0.08, "percent_on_the_guest": 0}, "lowest_empty_orbital": {"eV": 3.76, "percent_on_the_guest": 55}}, "+3": {"is_settled": false, "nearest_atoms_Å": {"F": [1.89, 1.89, 1.91, 1.94, 1.96, 1.96, 1.98, 1.98, 2.85]}, "guest_off_its_site_Å": 0.35, "largest_move_of_a_host_atom_Å": 0.64, "the_cell's_moment_μB": 1, "moment_on_the_guest_μB": 0.79, "highest_filled_orbital": {"eV": 0.78, "percent_on_the_guest": 55}, "lowest_empty_orbital": {"eV": 4.17, "percent_on_the_guest": 67}}, "+2": {"is_settled": false, "nearest_atoms_Å": {"F": [1.96, 1.96, 1.99, 1.99, 2.01, 2.01, 2.01, 2.01, 3.05]}, "guest_off_its_site_Å": 0.18, "largest_move_of_a_host_atom_Å": 0.44, "the_cell's_moment_μB": 0, "highest_filled_orbital": {"eV": 2.84, "percent_on_the_guest": 68}, "lowest_empty_orbital": {"eV": 6.1, "percent_on_the_guest": 60}}, "+1": {"is_settled": false, "nearest_atoms_Å": {"F": [1.95, 1.96, 1.97, 1.99, 2.0, 2.01, 2.75, 2.86, 3.04]}, "guest_off_its_site_Å": 0.47, "largest_move_of_a_host_atom_Å": 0.44, "the_cell's_moment_μB": 3, "moment_on_the_guest_μB": 2.47, "highest_filled_orbital": {"eV": 2.38, "percent_on_the_guest": 64}, "lowest_empty_orbital": {"eV": 6.39, "percent_on_the_guest": 74}}, "0": {"is_settled": false, "nearest_atoms_Å": {"F": [1.99, 2.01, 2.01, 2.1, 2.57, 2.58, 2.7, 2.71, 2.89]}, "guest_off_its_site_Å": 0.61, "largest_move_of_a_host_atom_Å": 0.22, "the_cell's_moment_μB": 4, "moment_on_the_guest_μB": 3.4, "highest_filled_orbital": {"eV": 3.64, "percent_on_the_guest": 69}, "lowest_empty_orbital": {"eV": 7.59, "percent_on_the_guest": 76}}, "-1": {"is_settled": false, "nearest_atoms_Å": {"F": [2.35, 2.35, 2.38, 2.39, 2.4, 2.45, 2.48, 2.79]}, "guest_off_its_site_Å": 0.08, "largest_move_of_a_host_atom_Å": 0.25, "the_cell's_moment_μB": 5, "moment_on_the_guest_μB": 4.35, "highest_filled_orbital": {"eV": 4.81, "percent_on_the_guest": 75}, "lowest_empty_orbital": {"eV": 9.28, "percent_on_the_guest": 75}}, "-3": {"is_settled": false, "nearest_atoms_Å": {"F": [2.04, 2.07, 2.15, 2.17, 3.12, 3.14], "Y": [2.79, 2.89, 3.08]}, "guest_off_its_site_Å": 1.24, "largest_move_of_a_host_atom_Å": 0.8, "the_cell's_moment_μB": 1, "moment_on_the_guest_μB": 0.92, "highest_filled_orbital": {"eV": 6.61, "percent_on_the_guest": 67}, "lowest_empty_orbital": {"eV": 9.14, "percent_on_the_guest": 60}}, "-4": {"is_settled": false, "nearest_atoms_Å": {"F": [2.09, 2.13, 2.14, 2.17, 3.21, 3.22], "Y": [2.68, 2.74, 2.85]}, "guest_off_its_site_Å": 1.28, "largest_move_of_a_host_atom_Å": 1.08, "the_cell's_moment_μB": 0, "highest_filled_orbital": {"eV": 6.89, "percent_on_the_guest": 67}, "lowest_empty_orbital": {"eV": 10.12, "percent_on_the_guest": 32}}}}, "DD-RSH-CAM": {"moments_and_shares": "Hirshfeld's and Voronoi's, in our DFT code", "nearest_atoms_of_the_replaced_atom_Å": {"F": [2.27, 2.28, 2.29, 2.29, 2.29, 2.29, 2.31, 2.31, 2.55]}, "by_charge": {"+4": {"is_settled": false, "nearest_atoms_Å": {"F": [1.85, 1.87, 1.9, 1.91, 1.93, 1.93, 1.93, 1.93, 1.94]}, "guest_off_its_site_Å": 0.16, "largest_move_of_a_host_atom_Å": 0.59, "the_cell's_moment_μB": 0, "highest_filled_orbital": {"eV": 0.05, "percent_on_the_guest": 0}, "lowest_empty_orbital": {"eV": 7.43, "percent_on_the_guest": 56}}, "+3": {"is_settled": false, "nearest_atoms_Å": {"F": [1.86, 1.86, 1.88, 1.9, 1.92, 1.92, 1.94, 1.94, 2.89]}, "guest_off_its_site_Å": 0.37, "largest_move_of_a_host_atom_Å": 0.67, "the_cell's_moment_μB": 1, "moment_on_the_guest_μB": 0.83, "highest_filled_orbital": {"eV": 0.99, "percent_on_the_guest": 56}, "lowest_empty_orbital": {"eV": 7.84, "percent_on_the_guest": 68}}, "+2": {"is_settled": false, "nearest_atoms_Å": {"F": [1.94, 1.94, 1.96, 1.97, 1.97, 1.97, 1.98, 1.98, 3.07]}, "guest_off_its_site_Å": 0.17, "largest_move_of_a_host_atom_Å": 0.46, "the_cell's_moment_μB": 0, "highest_filled_orbital": {"eV": 3.37, "percent_on_the_guest": 69}, "lowest_empty_orbital": {"eV": 9.91, "percent_on_the_guest": 60}}, "+1": {"is_settled": false, "nearest_atoms_Å": {"F": [1.94, 1.95, 1.96, 1.97, 1.98, 1.98, 2.81, 2.94, 3.03]}, "guest_off_its_site_Å": 0.49, "largest_move_of_a_host_atom_Å": 0.51, "the_cell's_moment_μB": 3, "moment_on_the_guest_μB": 2.53, "highest_filled_orbital": {"eV": 2.55, "percent_on_the_guest": 64}, "lowest_empty_orbital": {"eV": 10.13, "percent_on_the_guest": 73}}, "0": {"is_settled": false, "nearest_atoms_Å": {"F": [1.98, 2.0, 2.0, 2.07, 2.75, 2.75, 2.86]}, "guest_off_its_site_Å": 0.64, "largest_move_of_a_host_atom_Å": 0.23, "the_cell's_moment_μB": 4, "moment_on_the_guest_μB": 3.47, "highest_filled_orbital": {"eV": 3.75}, "lowest_empty_orbital": {"eV": 11.2, "percent_on_the_guest": 74}}, "-1": {"is_settled": false, "nearest_atoms_Å": {"F": [2.38, 2.38, 2.39, 2.4, 2.4, 2.45, 2.45, 2.47]}, "guest_off_its_site_Å": 0.08, "largest_move_of_a_host_atom_Å": 0.28, "the_cell's_moment_μB": 5, "moment_on_the_guest_μB": 4.42, "highest_filled_orbital": {"eV": 5.18, "percent_on_the_guest": 76}, "lowest_empty_orbital": {"eV": 12.77, "percent_on_the_guest": 35}}, "-4": {"is_settled": false, "nearest_atoms_Å": {"F": [2.03, 2.04, 2.91, 2.96, 3.0, 3.08, 3.26], "Y": [2.76, 2.76]}, "guest_off_its_site_Å": 1.55, "largest_move_of_a_host_atom_Å": 1.28, "the_cell's_moment_μB": 2, "moment_on_the_guest_μB": 2.0, "highest_filled_orbital": {"eV": 8.78, "percent_on_the_guest": 60}, "lowest_empty_orbital": {"eV": 13.24, "percent_on_the_guest": 43}}}}}, "structure": {"host": {"relaxed_in": "r²SCAN", "relaxed_by": "our DFT code", "cell": {"a": 6.373, "b": 6.861, "c": 4.377}, "sites": [["Y", "4c", 0.1311, 0.25, 0.0619], ["F", "4c", 0.4773, 0.25, 0.9116], ["F", "8d", 0.1653, 0.5632, 0.8795]], "starting_structure": "a measured one from the Crystallography Open Database"}, "defect_in_r²SCAN": {"supercell_vectors_Å": [[6.373, -6.861, 4.377], [-6.373, -6.861, -4.377], [6.373, 0.0, -8.753]], "the_16_nearest_atoms_from_the_guest_by_charge_Å": {"+4, not settled": [["F", 1.67, 0.0, -0.87], ["F", -0.77, 0.0, -1.74], ["F", 1.14, 1.13, 1.12], ["F", 1.13, -1.13, 1.12], ["F", -1.61, 1.14, 0.17], ["F", -1.61, -1.14, 0.17], ["F", 0.24, 1.82, -0.8], ["F", 0.24, -1.82, -0.8], ["F", -0.72, 0.0, 1.87], ["F", 1.25, 1.28, -3.16], ["F", 1.25, -1.28, -3.16], ["Y", -3.33, 0.0, 1.51], ["F", -0.66, 3.4, 1.34], ["F", -0.66, -3.41, 1.34], ["Y", 3.42, 0.0, 1.77], ["Y", -1.7, 3.52, -0.66]], "+3, not settled": [["F", 1.63, 0.22, -0.97], ["F", -0.69, 0.23, -1.77], ["F", 1.0, 1.34, 0.95], ["F", -1.41, 1.34, 0.17], ["F", 1.34, -0.98, 1.07], ["F", 0.26, -1.76, -0.85], ["F", -1.72, -0.99, 0.02], ["F", -0.71, -0.04, 1.86], ["F", 0.28, 2.56, -1.1], ["F", -0.62, -3.18, 1.28], ["Y", -3.28, 0.22, 1.41], ["F", 1.26, -1.08, -3.26], ["Y", 3.41, 0.21, 1.62], ["Y", -1.68, -3.31, -0.77], ["F", 1.29, 1.49, -3.31], ["F", 0.3, -1.92, 3.33]], "+2, not settled": [["F", 0.23, 1.82, -0.73], ["F", 0.23, -1.82, -0.74], ["F", 1.95, 0.0, -0.48], ["F", -1.07, 0.0, -1.7], ["F", 0.9, 1.15, 1.39], ["F", 0.9, -1.15, 1.39], ["F", -1.59, 1.16, 0.45], ["F", -1.59, -1.17, 0.45], ["F", -1.29, 0.0, 2.72], ["F", 1.2, 1.28, -2.93], ["F", 1.2, -1.28, -2.93], ["Y", 3.09, 0.0, 1.83], ["Y", -3.25, 0.0, 1.8], ["F", -0.77, 3.45, 1.59], ["F", -0.77, -3.45, 1.6], ["Y", -1.8, 3.49, -0.42]], "+1, not settled": [["F", 1.91, -0.27, -0.43], ["F", -1.05, -0.23, -1.67], ["F", 0.13, 1.95, -0.43], ["F", -1.76, 0.84, 0.53], ["F", 0.97, 0.83, 1.57], ["F", 0.01, -2.01, -0.26], ["F", 1.28, -1.56, 1.81], ["F", -2.25, -1.6, 0.62], ["F", 1.1, 1.06, -2.63], ["F", -1.28, -0.29, 2.83], ["F", 1.1, -1.51, -2.65], ["Y", 3.04, -0.26, 2.1], ["Y", -1.84, 3.26, -0.18], ["F", -0.84, 3.2, 1.83], ["Y", -3.31, -0.27, 1.99], ["Y", 3.03, -0.22, -2.47]], "0, not settled": [["F", -1.38, 0.01, -1.46], ["F", 0.0, -2.02, -0.23], ["F", 0.0, 2.02, -0.22], ["F", 2.11, 0.01, -0.06], ["F", 1.09, -1.27, 1.91], ["F", 1.09, 1.29, 1.92], ["F", -2.21, -1.32, 0.76], ["F", -2.22, 1.34, 0.77], ["F", 1.0, -1.24, -2.42], ["F", 1.0, 1.26, -2.42], ["F", -1.37, 0.01, 3.02], ["Y", 2.92, 0.01, 2.22], ["Y", 2.97, 0.01, -2.25], ["Y", -1.97, -3.39, 0.01], ["Y", -1.97, 3.4, 0.01], ["Y", -0.22, 0.01, -3.95]], "-1, not settled": [["F", 0.18, 2.22, -0.72], ["F", 0.18, -2.22, -0.72], ["F", 1.31, -1.31, 1.48], ["F", 1.31, 1.32, 1.49], ["F", -1.05, 0.0, -2.15], ["F", -2.02, 1.33, 0.33], ["F", -2.02, -1.33, 0.33], ["F", 2.43, 0.01, -0.53], ["F", -1.14, 0.0, 2.54], ["F", 1.28, -1.28, -2.89], ["F", 1.28, 1.29, -2.89], ["Y", 3.15, 0.0, 1.69], ["Y", -3.19, 0.0, 1.71], ["Y", -1.71, -3.41, -0.46], ["Y", -1.71, 3.41, -0.46], ["F", -0.74, -3.44, 1.62]], "-3, not settled": [["F", -0.69, 1.35, 1.4], ["F", 0.28, -0.89, -1.87], ["F", 1.18, 1.79, -0.29], ["F", -0.97, -1.84, 0.68], ["Y", -2.0, -0.32, -2.0], ["Y", -2.08, -0.37, 2.01], ["F", 1.28, -2.77, -0.25], ["F", -0.17, -0.5, 3.06], ["Y", -0.71, 3.03, -0.1], ["F", 2.34, 1.02, 1.94], ["F", -2.16, 1.93, -1.49], ["F", -3.31, -0.42, -0.16], ["F", 2.28, -1.67, 1.92], ["F", 2.29, 0.88, -2.48], ["F", 3.49, -0.4, -0.16], ["F", -1.93, -2.6, -1.5]], "-4, not settled": [["F", -0.33, 1.28, 1.63], ["F", 0.31, -1.06, -1.83], ["F", 1.28, 1.7, -0.27], ["F", -0.91, -1.87, 0.64], ["Y", -1.89, -0.33, -1.92], ["Y", -1.92, -0.35, 1.94], ["Y", -0.7, 2.78, -0.07], ["F", -0.1, -0.68, 3.13], ["F", 1.37, -2.9, -0.16], ["F", 2.44, 0.97, 1.96], ["F", -2.17, 1.9, -1.56], ["F", -3.33, -0.52, -0.19], ["F", 2.32, 0.8, -2.42], ["F", 2.31, -1.7, 1.95], ["F", 3.56, -0.49, -0.14], ["F", -1.89, -2.67, -1.49]]}}}, "notes": {"on all the methods": ["Charges from +4 to −4 were calculated, in a supercell of 96 atoms whose images lie 10.3 Å apart. There, at one mean-value k-point, away from Γ, VASP relaxed 79 defect structures with PBEsol, and then, with r²SCAN, the best at each charge that the defect held. A relaxation stops, often at its first step in the second functional, once it is predicted to gain under 4 meV more in the first or 8 meV in the second (16 after its first step), and that gain is counted. One that runs out of steps may have up to 50 meV left. The size correction (after Kumagai and Oba) uses a static permittivity of 9.2 to 14.2 by axis.", "Only the nearest neighbours are listed, so longer bonds may be left out.", "Every value leaves out spin–orbit coupling, which in r²SCAN hardly changes the host's gap. It is strong in the 5d shell of Re, so any level or spin that involves that shell is less sure.", "The host was relaxed with its symmetry kept. On a coarser k-mesh that both codes took, VASP's gap with the supercell's PAW files differs from our DFT code's in HSE06 by −0.010 eV (−0.1%), and in DD-RSH-CAM by −0.026 eV (−0.2%).", "DD-RSH-CAM's share of exact exchange comes from the electronic permittivity in r²SCAN, and wasn't made self-consistent. Fitted to the screening in the random-phase approximation on r²SCAN's bands, its inverse range is 1.52 Å⁻¹.", "The search can miss a lower structure. In the quickest 59 settled defects of a random sample, twelve further random starting structures at each charge that they held lowered the least energy at some Fermi level by over 0.1 eV in 8, in r²SCAN's first supercell, and by up to 1.3 eV (26% of that gap). This record's search had no such random structures.", "To scale any error here, 0.1 eV is 0.98% of this crystal's gap in HSE06. The tests and other runs of ours that the methods' notes cite mostly used earlier builds of the programs."], "on r²SCAN": ["The band edges are HSE06's, by our DFT code, 10.3 eV apart, with the top placed by VASP. Aligned by the mean electrostatic potential, HSE06's valence-band top lies 1.09 eV below r²SCAN's, and its conduction-band bottom 0.48 eV above r²SCAN's, whose gap is 8.68 eV with the supercell's settings. Unless it is said below, a deep level stays put while those edges move, so its depth changes by that edge's shift.", "The defect's levels aren't settled, since at a charge of −4 a run didn't finish or didn't settle.", "The study goes on without counting those runs of the defect, so none of the numbers below is settled. It takes more than one electron at once (negative U), and there the charge −2 lies 0.49 eV higher. (−3/−4) lies 8.80 eV above the valence-band top and 1.45 eV below the conduction-band bottom.", "At a charge of +4, it has 9 F at 1.88 to 2.01 Å, where Y had 9 F at 2.29 to 2.50 Å. At a charge of +3, with one unpaired electron and 85% of the atoms' spin on one Re, it has 8 F at 1.90 to 1.99 Å, where Y had 9 F at 2.29 to 2.50 Å (of which 1 F is now 2.80 Å away), and lies 0.3 Å off the site. At a charge of +2, it has 8 F at 1.98 to 2.02 Å, where Y had 9 F at 2.29 to 2.50 Å (of which 1 F is now 3.01 Å away). At a charge of +1, with three unpaired electrons and 89% of the atoms' spin on one Re, it has 6 F at 1.97 to 2.03 Å, where Y had 9 F at 2.29 to 2.50 Å (of which 3 F are now 2.71 to 3.12 Å away), and lies 0.4 Å off the site. At a charge of 0, with four unpaired electrons and 91% of the atoms' spin on one Re, it has 4 F at 2.01 to 2.11 Å, where Y had 9 F at 2.29 to 2.50 Å (of which 5 F are now 2.54 to 3.31 Å away), and lies 0.6 Å off the site.", "Formation energy, not settled: 2.92 eV with the Fermi level in mid-gap (−9.20 eV at the valence-band top and −5.67 eV at the conduction-band bottom), under the conditions of growth that favour the defect most, with chemical potentials, counted from the elements at 0 K, of 0.00 eV for Re and −9.41 eV for Y, in equilibrium with elemental Re and solid ReF₄ from our own calculations. Where the energy is below zero, the defect would form until it had moved the Fermi level.", "At a charge of 0 the defect can capture a hole from the valence-band top, which frees 5.39 eV. Its luminescence isn't settled, since its levels aren't, so these numbers are only for information. The atoms then move, by 6.1 amu^½ Å in mass-weighted distance, and give 2.72 eV to phonons, so the emission peaks at 2.67 eV. Of that relaxation, 0.53 eV is the correction for the cell's size, mostly for the ions' polarisation beyond it. The motion and its forces are only those within the cell. By the forces that set off that motion, the phonons' mean energy is 39 meV, and so the Huang–Rhys factor is 70. That makes the band 0.77 eV wide at half its height in the cold, and 0.96 eV at 300 K. The two states' parabolas cross 0.66 eV up, which is the classical barrier to capture without light. Any error in HSE06's gap passes into these energies.", "At a charge of −4 at least one starting structure didn't settle, or moved atoms too far out for this cell, and is left out. Where Re has a partly filled d or f shell, its levels are less sure, since r²SCAN misplaces such a shell. The spin isn't settled, since with two unpaired electrons the charge of 0 lies only about 0.02 eV higher than with four. The search stops at a charge of −4, though the defect may have room for more electrons. So a level may be missing, and the formation energy too high where the Fermi level is high.", "The chemical potentials rest on energies at 0 K in r²SCAN, by our DFT code, of the elements, the host and any competing phases, each relaxed within its symmetry and searched for lower magnetic states in small cells. Those phases were picked from lists of known and predicted crystals by earlier calculations and learned potentials' estimates, so one may have been missed. Unmeasured cells that seem to be only the host with a little of the guest weren't counted.", "The potentials depend on a compound of which our lists have no measured structure. If it isn't really so stable, the defect would usually cost less."], "on HSE06": ["The defect's levels aren't settled, since at a charge of −4 a run didn't finish or didn't settle. The study goes on without counting those runs of the defect, so none of the numbers below is settled.", "Our DFT code then relaxed the perfect cell and 14 of the defect's structures in HSE06, on the same lattice. The perfect cell's atoms moved by up to 0.01 Å, which gained 0.02 eV, and the defect's structures were given the same moves beforehand. The valence-band top and the gap of 10.23 eV are HSE06's by our DFT code for the crystal's own cell, whose atoms were relaxed likewise, but on a k-mesh and with its symmetry kept. That narrowed the gap by 0.03 eV.", "At each structure's end our DFT code searched for a lower electronic state, with the net spin free. The atoms were held in that search, so it can miss a state that is lower only once they have moved. For the states that count it found none more than 0.03 eV lower.", "At a charge of −4 the defect was also relaxed from the structure and spin that it has in DD-RSH-CAM, which gave no clearly lower state that it holds tightly.", "At a charge of +4, it has 9 F at 1.87 to 1.99 Å, where Y had 9 F at 2.29 to 2.51 Å. At a charge of +3, with one unpaired electron and 79% of the atoms' spin on one Re, it has 8 F at 1.89 to 1.98 Å, where Y had 9 F at 2.29 to 2.51 Å (of which 1 F is now 2.85 Å away), and lies 0.3 Å off the site. At a charge of +2, it has 8 F at 1.96 to 2.01 Å, where Y had 9 F at 2.29 to 2.51 Å (of which 1 F is now 3.05 Å away). At a charge of +1, with three unpaired electrons and 82% of the atoms' spin on one Re, it has 6 F at 1.95 to 2.01 Å, where Y had 9 F at 2.29 to 2.51 Å (of which 3 F are now 2.75 to 3.15 Å away), and lies 0.5 Å off the site. At a charge of 0, with four unpaired electrons and 85% of the atoms' spin on one Re, it has 4 F at 1.99 to 2.10 Å, where Y had 9 F at 2.29 to 2.51 Å (of which 5 F are now 2.57 to 3.34 Å away), and lies 0.6 Å off the site.", "The defect's own relaxation in HSE06 gained 0.09 eV at +4, 0.08 eV at +3, 0.05 eV at +2, 0.04 eV at +1, 0.02 eV at 0, 0.01 eV at −1, 0.03 eV at −2, 0.03 eV at −3 and 0.03 eV at −4.", "At a charge of 0 the defect can capture a hole from the valence-band top, which frees 5.53 eV. Its luminescence isn't settled, since its levels aren't, so these numbers are only for information. The atoms then move, by 6.5 amu^½ Å in mass-weighted distance, and give 3.02 eV to phonons, so the emission peaks at 2.51 eV. Of that relaxation, 0.55 eV is the correction for the cell's size, mostly for the ions' polarisation beyond it. The motion and its forces are only those within the cell. By the forces that set off that motion, the phonons' mean energy is 39 meV, and so the Huang–Rhys factor is 77. That makes the band 0.81 eV wide at half its height in the cold, and 1.01 eV at 300 K. The two states' parabolas cross 0.52 eV up, which is the classical barrier to capture without light. Any error in HSE06's gap passes into these energies.", "At a charge of −4 at least one starting structure didn't settle, or moved atoms too far out for this cell, and is left out. Where Re has a partly filled d or f shell, its levels are less sure, since its starting structures and spins come from semilocal functionals, and a hybrid too can misplace such a shell. The search stops at a charge of −4, though the defect may have room for more electrons. So a level may be missing where the Fermi level is high."], "on DD-RSH-CAM": ["The defect's levels aren't settled, since at a charge of −4 a run didn't finish or didn't settle. The study goes on without counting those runs of the defect, so none of the numbers below is settled.", "Our DFT code then relaxed the perfect cell and 13 of the defect's structures in DD-RSH-CAM, on the same lattice. The perfect cell's atoms moved by up to 0.03 Å, which gained 0.12 eV, and the defect's structures were given the same moves beforehand. The valence-band top and the gap of 13.52 eV are DD-RSH-CAM's by our DFT code for the crystal's own cell, whose atoms were relaxed likewise, but on a k-mesh and with its symmetry kept. That narrowed the gap by 0.08 eV. DD-RSH-CAM's share of exact exchange falls from 100% at short range to 39% at long range, which is the inverse of the crystal's electronic permittivity, and is half way between at 0.3 Å.", "At each structure's end our DFT code searched for a lower electronic state, with the net spin free. The atoms were held in that search, so it can miss a state that is lower only once they have moved. For the states that count it found none more than 0.03 eV lower.", "It takes more than one electron at once (negative U), and there the charge −2 lies 0.83 eV higher and −3 lies 0.12 eV higher.", "That puts (+4/+3) 9.31 eV, (+3/+2) 7.64 eV, (+2/+1) 6.83 eV, (+1/0) 4.87 eV, (0/−1) 4.04 eV, (−1/−3) 1.68 eV and (−3/−4) 1.45 eV below HSE06's conduction-band bottom.", "At a charge of +4, it has 9 F at 1.85 to 1.94 Å, where Y had 9 F at 2.27 to 2.55 Å. At a charge of +3, with one unpaired electron and 83% of the atoms' spin on one Re, it has 8 F at 1.86 to 1.94 Å, where Y had 9 F at 2.27 to 2.55 Å (of which 1 F is now 2.89 Å away), and lies 0.4 Å off the site. At a charge of +2, it has 8 F at 1.94 to 1.98 Å, where Y had 9 F at 2.27 to 2.55 Å (of which 1 F is now 3.07 Å away). At a charge of +1, with three unpaired electrons and 84% of the atoms' spin on one Re, it has 6 F at 1.94 to 1.98 Å, where Y had 9 F at 2.27 to 2.55 Å (of which 3 F are now 2.81 to 3.22 Å away), and lies 0.5 Å off the site.", "The defect's own relaxation in DD-RSH-CAM gained 0.51 eV at +4, 0.36 eV at +3, 0.18 eV at +2, 0.14 eV at +1, 0.07 eV at 0, 0.02 eV at −1, 0.12 eV at −2, 0.13 eV at −3 and 0.17 eV at −4.", "At a charge of 0 the defect can capture a hole from the valence-band top, which frees 7.64 eV. Its luminescence isn't settled, since its levels aren't, so these numbers are only for information. The atoms then move, by 7.2 amu^½ Å in mass-weighted distance, and give 3.69 eV to phonons, so the emission peaks at 3.95 eV. Of that relaxation, 0.59 eV is the correction for the cell's size, mostly for the ions' polarisation beyond it. The motion and its forces are only those within the cell. By the forces that set off that motion, the phonons' mean energy is 41 meV, and so the Huang–Rhys factor is 91. That makes the band 0.91 eV wide at half its height in the cold, and 1.13 eV at 300 K. The two states' parabolas cross 1.1 eV up, which is the classical barrier to capture without light. Any error in DD-RSH-CAM's gap passes into these energies.", "At a charge of −4 at least one starting structure didn't settle, or moved atoms too far out for this cell, and is left out. Where Re has a partly filled d or f shell, its levels are less sure, since its starting structures and spins come from semilocal functionals, and a hybrid too can misplace such a shell. The search stops at a charge of −4, though the defect may have room for more electrons. So a level may be missing where the Fermi level is high."]}, "run_times": ["HSE06 single point, with a search for lower states, in our DFT code, 2 runs (96 atoms): 589 to 1,249 s each on 8 vCPUs (AMD EPYC, Intel Xeon).", "HSE06 relaxation, with a search for lower states, in our DFT code, 16 runs (96 atoms): 277 to 7,101 s each on 8 vCPUs (AMD EPYC, Intel Xeon).", "HSE06 band edges of the host in our DFT code (16 atoms): 16 s on 16 vCPUs (AMD EPYC).", "HSE06 relaxation of the host's own cell in our DFT code (16 atoms): 85 s on 8 vCPUs (AMD EPYC).", "HSE06 band edges of the host in our DFT code (16 atoms): 59 s on 8 vCPUs (AMD EPYC).", "DD-RSH-CAM single point, with a search for lower states, in our DFT code, 2 runs (96 atoms): 983 to 1,065 s each on 8 vCPUs (AMD EPYC).", "DD-RSH-CAM relaxation, with a search for lower states, in our DFT code, 15 runs (96 atoms): 832 to 17,544 s each on 8 vCPUs (AMD EPYC, Intel Xeon).", "DD-RSH-CAM band edges of the host in our DFT code (16 atoms): 34 s on 16 vCPUs (AMD EPYC).", "DD-RSH-CAM relaxation of the host's own cell in our DFT code (16 atoms): 115 s on 8 vCPUs (AMD EPYC).", "DD-RSH-CAM band edges of the host in our DFT code (16 atoms): 91 s on 8 vCPUs (AMD EPYC)."]}